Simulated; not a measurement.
{"property": "core-level binding energies and their shifts (XPS)", "surface": "bare Cu(111)", "species": "HI (hydrogen iodide), adsorbed whole. Its I is bonded to 1 Cu of the surface.", "structure_from": "r²SCAN+rVV10 in our DFT code relaxed it, after a search with a learned potential. It's the lowest structure found in which the adsorbate stays whole, but the search also met a lower product of a reaction. In that functional it lies at -0.44 eV from the clean slab and the free adsorbate.", "series": ["Core levels after adsorption of the hydrogen halides on bare Cu(111), changing the halogen", "Core levels after adsorption of HI on the close-packed faces of bare metals, changing the metal", "Core levels after adsorption of HI on the metals, nitrides and oxides that meet in selective deposition, changing the surface"], "slab": "The slab was cut from the bulk crystal, with 4 atomic layers. The lowest 2 are held at the bulk's places. Here its cell has 64 Cu, I and H in all, on 0.88 nm², which makes 1.14 of the added species per nm².", "definition": "A binding energy is the energy that takes one electron out of that atom's core shell, with the other electrons relaxed and the nuclei held, as in the main line of an X-ray photoelectron spectrum (XPS). It counts from the Fermi level. For a shift from a gas, the clean face's work function is added. A shift is this line less the other, so that a positive one is a higher binding energy. Its initial-state part is the change in the depth of the shell's Kohn–Sham level without a hole, and its final-state part is the rest, which is negative where the hole is better screened. Satellites, multiplets and vibrations are left out.", "method": "Plane-wave PAW DFT in VASP 6.6.1, in r²SCAN, RPBE and PBEsol, all on that one structure, with a cutoff of 450 eV, real-space projectors, Gaussian smearing of 0.15 eV, a shifted 4×4 mesh, and the Coulomb kernel cut off across the vacuum. The PAW files are Cu, I and H. Each energy is the difference of two self-consistent total energies, with and without the hole (ΔSCF). The hole is spherical and has no spin, and the rest of the core is frozen. The runs have no spin. The electron goes to the Fermi level. Our own classical correction, for a charge and its mirror image with the calculated dipole, takes out the repulsion of the hole's periodic images. Charges are Bader's, from critic2, and count the hole's own. They're only a rough guide to a shift, since a hole makes its atom's basin swell, and the border between two atoms of one element moves easily. So a species' gain of Bader electrons overstates what the hole draws from the slab, most of all where its atom is bonded to the surface. A bond here is a distance within about 0.4 Å of the sum of two covalent radii.", "scale": "The calculation gives only differences, so each functional is made to match one measured line of each element, which no shift depends on: I 3d5/2 at 627.56 eV in HI gas (as given by Beach, 1985); Cu 2p3/2 at 932.7 eV from the Fermi level in copper (as given by the X-Ray Data Booklet).", "known_errors": "Our lab check was on faces of metals, clean and with atoms or small molecules. r²SCAN missed 19 measured shifts of the substrate's own top atoms by 0.07 eV on average, or 20% of their mean size (RPBE by 0.06 eV and PBEsol by 0.06 eV), and by 0.1 at most, and had the right sign in 15 of the 15 of 0.2 eV or more. It missed 34 binding energies by 0.20 eV on average, or 0.05% (RPBE by 0.26 eV and PBEsol by 0.27 eV), and by 0.7 at most. In a change of those from one species or surface to another it missed by 0.29 eV, or 23% of the changes' mean size. That met our own marks. It had no case like this one, with such a species on this sort of substrate, so these values' errors may be larger. On the molecules by which we chose the PAW files, r²SCAN's shifts differed on average from those of all-electron PySCF, whose whole core relaxes, by 0.05 eV for I (1%; 3 molecules; 0.32 eV in the final-state part alone) and 0.09 eV for Cu (16%; 3 molecules; 0.10 eV in the final-state part alone). In tests on Al, Cu or Ru, a line moved by 0.02 eV on average and 0.07 at most with the holes twice as far apart, at the same coverage (6 holes, in PBEsol); by 0.01 eV on average and 0.02 at most with a finer k-mesh (6 holes, in PBEsol); by 0.04 eV on average and 0.14 at most with a cutoff of 600 eV and exact projectors (6 holes, in r²SCAN). At the top of a tall species the holes' distance moved one by 0.11 eV. No thicker slab of a metal was tested. No shift of a surface species from a free molecule was checked against measurements, and such a one also has the error of the face's vacuum level. The lines are for this coverage, and include the field of the species in the other cells. In three PBEsol tests outside metals, a quarter of the coverage moved a line by 0.14 to 0.37 eV, or 14 to 27% of the species' change to the vacuum level. A line also depends on its structure: bonds 0.02 Å shorter moved one molecule's Hf 4f by 0.22 eV.", "substrate": {"about": "Its own lines are of a hole in a supercell of 64 atoms of the bulk crystal, at the slab's calculated lattice. The scales' crystals have lattices of their own, so even a pure metal's line can differ a little from the one that sets its scale.", "binding_energy_eV": {"Cu 2p3/2": {"r²SCAN": 932.8, "RPBE": 932.81, "PBEsol": 932.81}}, "clean_face's_work_function_eV": {"r²SCAN": 4.85, "RPBE": 4.61, "PBEsol": 4.92}, "work_function_with_the_species_in_r²SCAN_eV": 4.2}, "lines": [{"line": "I 3d5/2", "atom": "I1", "which_is": "I in HI, bonded to H, and to Cu of the surface", "atoms_like_it_with_itself": 1, "bond_lengths_ang": {"H": [1.63], "surface Cu": [2.73]}, "height_over_the_clean_face's_outermost_heavy_atom_ang": 2.8, "binding_energy_eV": {"r²SCAN": 620.83, "RPBE": 620.76, "PBEsol": 620.72}, "shifts": [{"from": "free HI's I bonded to H", "eV": {"r²SCAN": -1.88, "RPBE": -2.19, "PBEsol": -1.92}, "initial-state_part_in_r²SCAN_eV": 1.5, "final-state_part_in_r²SCAN_eV": -3.38}], "in_r²SCAN": {"bader_charge_without_and_with_the_hole_e": [0.12, 0.32], "species'_gain_of_bader_electrons_with_the_hole": 0.77, "correction_for_the_hole's_images_already_included_eV": -0.01}}, {"line": "Cu 2p3/2", "atom": "Cu2", "which_is": "surface Cu bonded to 9 Cu, and to I of the species", "atoms_like_it_with_itself": 1, "bond_lengths_ang": {"Cu": "2.53 to 2.54", "species I": [2.73]}, "height_over_the_clean_face's_outermost_heavy_atom_ang": 0.1, "binding_energy_eV": {"r²SCAN": 932.74, "RPBE": 932.74, "PBEsol": 932.73}, "shifts": [{"from": "the substrate's own line", "eV": {"r²SCAN": -0.06, "RPBE": -0.07, "PBEsol": -0.08}, "initial-state_part_in_r²SCAN_eV": -0.12, "final-state_part_in_r²SCAN_eV": 0.06}], "in_r²SCAN": {"bader_charge_without_and_with_the_hole_e": [0.03, 0.53], "correction_for_the_hole's_images_already_included_eV": 0.0}}], "agreement_of_the_functionals": {"shifts_whose_sign_they_agree_on": 1, "shifts_whose_sign_they_disagree_on": 0, "other_shifts_within_0.1_eV_of_zero_in_one_or_more": 1, "their_mean_span": "0.16 eV, or 17% of the shifts' mean size"}, "clean_face's_top_atoms'_binding_energies_in_r²SCAN_eV": ["Cu bonded to 9 Cu, 0.0 Å deep: 932.48", "Cu bonded to 12 Cu, 2.0 Å deep: 932.77"], "structure": {"about": "In Å, with z along the outward normal. The atoms with lines are numbered, and the rest of the species and the slab's nearest atoms follow.", "cell_ang": [[10.07, 0.0, 0.0], [-5.035, 8.721, 0.0], [0.0, 0.0, 20.0]], "atoms": ["I1 0.00 0.00 0.00", "Cu2 0.05 0.18 -2.72", "H 0.36 1.51 0.51", "Cu -1.19 0.90 -4.80", "Cu 1.31 0.90 -4.80", "Cu 2.58 0.18 -2.80", "Cu 1.31 2.38 -2.80", "Cu 0.06 -1.27 -4.80", "Cu 1.31 -2.02 -2.80", "Cu -1.21 2.38 -2.80", "Cu -1.22 -2.01 -2.80", "Cu -2.49 0.18 -2.80", "Cu 0.06 3.08 -4.82", "Cu -2.46 -1.28 -4.82", "Cu 2.58 -1.28 -4.82"]}, "run_times": ["the ground state of a slab in VASP, in PBEsol and then RPBE and then r²SCAN (66 atoms): 1,618 s on 16 vCPUs (AMD EPYC).", "a core hole of a slab in VASP, in PBEsol and then RPBE and then r²SCAN, 2 runs (66 atoms): 1,732 to 2,512 s each on 16 vCPUs (AMD EPYC)."]}